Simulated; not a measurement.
{"formula": "Ti4NiGa3", "space_group": "Pmm2", "property": "magnetic ground state among collinear orders", "method": {"name": "r²SCAN", "program": "dft", "known_error": "On metals with no moment on V to Ni or in an f shell in our tests, it told rightly whether a magnet has a net moment or is an antiferromagnet in 4 of 7, gave moments to 7 of 18 that have no magnetic order, and made weak magnets' moments several times too large. Its competing phases and elements may have used any of our builds. Put on one zero, their energies agreed within 0.13 meV per atom in nine of ten, but about one magnetic run in fifty ended in another state."}, "notes": ["The moments are spins alone, and a site's is that within a sphere whose radius is about 0.4 of its atom's shortest bond.", "A label such as Ti1 counts that element's sites, in the structure's order.", "The polarisation is averaged over about 0.1 eV.", "Moments that are too large can reverse the polarisation's sign, as they do in iron.", "In our tests r²SCAN made most magnetic metals' net moments too large, a few by over half. A weak moment can be several times too large, and even a large one may not be real."], "caution": "Some of these results are doubtful; see the notes after them.", "values": {"magnetic_order": "ferromagnetic", "kind_of_order_is_decided_in_this_method": false, "net_moment_μB_per_formula_unit": 1.15, "magnetisation_T": 0.11, "site_moments_μB": {"Ti1": 0.26, "Ti4": 0.34, "Ni": 0.29}, "spin_polarisation_at_fermi_level_percent": 17, "list_of_orders": [{"order": "the ground state's order", "energy_meV_per_magnetic_atom": -0.7}, {"order": "parallel spins", "energy_meV_per_magnetic_atom": 0}, {"order": "spins opposed in all of the Ti1–Ti1 pairs at 3.09 Å and all at 3.98 Å (0.3 μB on only 1/3 of the Ti and 0.1 μB on Ni)", "energy_meV_per_magnetic_atom": 7.7}]}, "structure": {"cell": {"a": 3.092, "b": 3.976, "c": 10}, "sites": [["Ti", "1a", 0, 0, 0], ["Ti", "1b", 0, 0.5, 0.3385], ["Ti", "1c", 0.5, 0, 0.5195], ["Ti", "1d", 0.5, 0.5, 0.8251], ["Ni", "1a", 0, 0, 0.7528], ["Ga", "1b", 0, 0.5, 0.6033], ["Ga", "1c", 0.5, 0, 0.251], ["Ga", "1d", 0.5, 0.5, 0.094]], "relaxed_in": "r²SCAN", "starting_structure": "a calculated one from the Alexandria database"}, "ground_state": {"method": "r²SCAN", "program": "dft", "energy_above_hull_meV_per_atom": 96}, "notes_on_the_results": {"notes": ["By their coarse meshes of k-points, the list's energies can be several meV off.", "The magnetic order is undecided, since the lowest states are too close to rank with confidence. One of them has opposed spins and no net moment, and the values are for another. DFT often gives a metal weak moments that the real one lacks, so this one's may not be real.", "No state is clearly lower than this one, of those found from 21 collinear starts. The list's distances and energies, per magnetic atom, are from rougher runs with fewer k-points, on the structure relaxed from parallel spins. With the full k-points, and relaxed only where that promised a gain, the best other state lies 0.3 meV per magnetic atom lower. That is so slight that parallel spins are shown by convention. The list leaves out further states, from +9.3 up. The atoms that count as magnetic here are half of the Ti and all of the Ni."]}}